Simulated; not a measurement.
{"formula": "Zn2OS", "space_group": "I-42d", "property": "point defect", "of": {"defect": "F on O's site"}, "method": {"name": "r²SCAN supercell at one k-point, searched from several starting structures in PBEsol, relaxed in VASP, given its energies by single points in our DFT code, corrected for its size, and set against HSE06's band edges", "program": "VASP 6.6.1 for the supercells' structures, with our DFT code for their energies, our DFT code for the band edges and the permittivity, and pydefect 0.10.1 for the correction", "known_error": "Twenty donors' levels were 0.15 eV from measured ones on average, but the seven deeper than 0.1 eV were 0.4 off and the worst 1.4; formation energies were 0.5 eV off for Schottky and Frenkel pairs, nearly all in halides, and a like calculation of neutral oxygen vacancies was 0.8 eV off. All those tests but the oxygen vacancies' had VASP's energies for the supercells, and not our DFT code's. The cells weren't relaxed again in our DFT code, which would usually change the energies only slightly."}, "notes": ["Charges from +1 to −1 were calculated, in a supercell of 64 atoms whose images lie 9.9 Å apart. There, at one mean-value k-point, away from Γ, VASP relaxed eight defect structures with PBEsol, and then, with r²SCAN, the best at each charge that the defect held. A relaxation stops, often at its first step in the second functional, once it is predicted to gain under 4 meV more in the first or 8 meV in the second, and that gain is counted. One that runs out of steps may have up to 50 meV left. The size correction (after Kumagai and Oba) uses a static permittivity of 9.4 to 9.7 by axis.", "The remaining notes are on the crystal's structure and ground state.", "The gap of an oxide of Zn, Cd, In or tetravalent Sn in r²SCAN is often half the real one."], "caution": "Some of these results are doubtful; see the notes after them.", "values": {"host_band_gap_eV": 2.56, "stable_charges": [1, 0], "transition_levels": [{"charges": "+1/0", "above_valence_band_eV": 2.53, "below_conduction_band_eV": 0.03, "kind": "shallow donor"}], "formation_energy_with_fermi_level_at_valence_band_top_eV": {"+1": -1.48, "0": 1.05}, "formation_energy_with_fermi_level_in_mid_gap_eV": -0.2, "growth_for_these_energies": {"favours_the_defect": "most", "chemical_potentials_from_elements_at_0_K_eV": {"F": -3.89, "O": -3.27}, "in_equilibrium_with": ["the phases into which the crystal would decompose, in its place", "elemental Zn", "solid ZnO from the Materials Project", "solid ZnF₂ from the Materials Project"]}}, "structure": {"cell": {"a": 4.958, "c": 9.901}, "sites": [["Zn", "8d", 0.1943, 0.25, 0.125], ["O", "4a", 0, 0, 0], ["S", "4b", 0, 0, 0.5]], "relaxed_in": "r²SCAN", "starting_structure": "a calculated one from the Open Quantum Materials Database"}, "ground_state": {"method": "r²SCAN", "program": "our DFT code", "energy_above_hull_meV_per_atom": 65, "magnetic_order": "none"}, "notes_on_the_results": {"notes": ["Aligned by the mean electrostatic potential, HSE06's valence-band top lies 0.57 eV below r²SCAN's, and its conduction-band bottom 0.26 eV above r²SCAN's, whose gap is 1.73 eV with the supercell's settings. Unless it is said below, a deep level stays put while those edges move, so its depth changes by that edge's shift.", "The formation energies and levels are from single points in our DFT code with r²SCAN, at the same k-point, on the structures that VASP relaxed: the perfect cell's and the defect's at charges of +1 and −1. The elements' energies are our DFT code's too, as the chemical potentials are. The structures, the spins, the orbitals that decide which states count and the band masses are VASP's. So are r²SCAN's own gap and band edges above.", "The level (+1/0) is shallow: no deeper state of its electron was found by a search that began in PBEsol, and a hydrogen-like model with a calculated band mass of 0.19 free-electron masses binds it by roughly 0.029 eV.", "At a charge of +1, it has 4 Zn at 2.20 to 2.26 Å, where O had 4 Zn at 2.00 Å.", "These energies put the crystal 65 meV per atom above its competing phases of other formulas, so it is taken as level with them, which narrows the chemical potentials' range or fixes them.", "At a charge of −1 the extra electrons spread widely from each of the search's usual starting structures that settled in PBEsol, whose conduction band lies too low. So two distorted starting structures were relaxed again at a k-point where that band lies 0.97 eV higher. The lowest structure that kept those electrons localised was relaxed in r²SCAN at the usual k-point, and kept them there too.", "With the Fermi level at the valence-band top, the formation energy is 4.43 eV at a charge of −1. By these runs that charge is never stable, and in a larger cell the defect may not keep it.", "F₂ and O₂ are taken as no richer than at 1000 K and 1 bar, and all else is at 0 K. With the Fermi level less than 1.48 eV above the valence-band top its energy is below zero, so it would form until it had pushed the Fermi level back. No growth is in equilibrium with so unstable a crystal. Its own atoms' chemical potentials are on average 0.07 eV higher than those that are used, and one element's may be many times that, which would shift the formation energies, but not the levels.", "Only the nearest neighbours are listed, so longer bonds may be left out. HSE06 often makes so wide a gap too narrow, by a few tenths of an eV or, in the widest, by over 2 eV, so levels may lie further from one edge or both than is given, and one just inside the true gap may be missed. The edges' error also passes into the formation energies of charged states, and of those with a shallow or localised carrier."]}, "run_times": {"this_property": ["Our DFT code, r²SCAN single point, 4 runs: from 6 s (8 atoms, 75 k-points) to 25 s (64 atoms, 1 k-point) on 4 vCPUs (Intel Xeon), summing to 69 s.", "Our DFT code, HSE06 single point with band energies (8 atoms, 75 k-points, bands at 1 k-point): 17 s on 16 vCPUs (AMD EPYC).", "Our DFT code, r²SCAN single point with band energies (8 atoms, 147 k-points, bands at 4 k-points): 8 s on 4 vCPUs (AMD EPYC).", "Our DFT code, r²SCAN DFPT Γ-point phonons, permittivity and Born charges with their ground state (8 atoms, 128 k-points, 432-point k-mesh for the density and further k-points of its own for the field's response): 28 s on 16 vCPUs (AMD EPYC).", "pydefect, finite-size charge corrections, 8 runs: 2 to 3 s each on 4 vCPUs, summing to 18 s.", "Its runs, timed or not, include those on the perfect crystal, and any on an element, but not those behind its hull of competing phases."]}}